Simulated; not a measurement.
{"formula": "Pb3(AsO4)2", "space_group": "P2_1/c", "property": "electronic permittivity and Born charges", "method": {"name": "HSE06 perturbation theory, with the ions held, on the structure from r²SCAN", "program": "dft", "known_error": "In our tests of HSE06 on 19 crystals without moments, the electronic permittivity was typically 2% from the measured one, and at worst 35% too low."}, "notes": ["The indices and the reflectance, at normal incidence, hold well below the gap and above the vibrations, and the polarisability is by Clausius and Mossotti's relation. A single permittivity is a mean over directions, and the single index and the reflectance follow from the mean electronic permittivity. The principal indices are listed lowest first, and the birefringence is their spread.", "Tensors have x along a and y in the plane of a and b, and a Born tensor is that of the atom at its site's listed position, with a row for each direction of the field. An element's sites are numbered in the structure's order.", "The structure's stability wasn't tested in HSE06.", "The values leave out spin–orbit coupling.", "The remaining notes are on the crystal's structure and ground state.", "The gap in r²SCAN is typically 20 to 30% too narrow, by our tests.", "With spin–orbit coupling a gap in r²SCAN is usually too narrow, so it needn't be nearer the real one than the gap without."], "caution": "Some of these results are doubtful; see the notes after them.", "structure": {"cell": {"a": 7.511, "b": 6.221, "c": 9.434, "beta": 114.78}, "sites": [["Pb", "2a", 0, 0, 0], ["Pb", "4e", 0.3776, 0.0882, 0.7873], ["As", "4e", 0.2028, 0.5181, 0.9026], ["O", "4e", 0.0359, 0.0354, 0.7203], ["O", "4e", 0.255, 0.201, 0.5233], ["O", "4e", 0.2799, 0.7378, 0.0162], ["O", "4e", 0.3195, 0.0306, 0.2844]], "relaxed_in": "r²SCAN", "starting_structure": "a measured one from the Crystallography Open Database"}, "values": {"electronic_permittivity": 4.14, "refractive_index": 2.03, "principal_refractive_indices": [2.0, 2.03, 2.072], "birefringence": 0.071, "reflectance_below_the_gap": 0.116, "electronic_polarisability_Å3_per_formula_unit": 24.4, "electronic_permittivity_tensor": [[4.14, 0, 0.06], [0, 4.0, 0], [0.06, 0, 4.27]], "born_charges_e": [{"site": "Pb1", "mean": 3.4, "tensor": [[3.5, -0.01, -0.04], [0.02, 3.29, 0.13], [-0.14, 0.14, 3.43]]}, {"site": "Pb2", "mean": 3.39, "tensor": [[3.81, -0.17, 0.34], [0.02, 2.96, 0.22], [0.35, 0.21, 3.4]]}, {"site": "As", "mean": 3.68, "tensor": [[3.21, -0.11, -0.15], [-0.5, 3.71, 0.13], [-0.09, -0.1, 4.14]]}, {"site": "O1", "mean": -2.14, "tensor": [[-2.87, -0.22, -0.65], [-0.42, -1.23, -0.05], [-0.54, -0.01, -2.31]]}, {"site": "O2", "mean": -2.24, "tensor": [[-1.5, 0.32, 0.29], [0.38, -2.34, -0.23], [0.24, -0.19, -2.89]]}, {"site": "O3", "mean": -2.12, "tensor": [[-1.82, 0, -0.32], [0.24, -2.59, -0.36], [-0.25, -0.51, -1.97]]}, {"site": "O4", "mean": -2.27, "tensor": [[-2.57, -0.44, 0.51], [-0.39, -2.15, 0.09], [0.37, 0.12, -2.08]]}]}, "measured": ["Measured: refractive index 2.14 (at 589 nm)."], "ground_state": {"method": "r²SCAN", "program": "dft", "energy_above_hull_meV_per_atom": 0, "magnetic_order": "none"}, "notes_on_the_results": {"notes": ["Those differ slightly, which adds to the error of any difference between the runs, and can by itself fail a check.", "The field's k-mesh was a little too coarse. So HSE06's response is corrected by two thirds of the change that r²SCAN shows from that mesh to a converged one, since HSE06's electronic permittivity changed by about that share in our tests. Uncorrected, the mean electronic permittivity is 4.09."]}, "run_times": {"this_property": ["HSE06 single point (26 atoms, 8 k-points): 14 s on 16 vCPUs (AMD EPYC).", "HSE06 DFPT permittivity and Born charges with their ground state (26 atoms, 8 k-points): 9.7 min on 16 vCPUs (AMD EPYC).", "r²SCAN DFPT permittivity and Born charges with their ground state (26 atoms, 8 k-points): 2.3 min on 16 vCPUs (Intel Xeon).", "r²SCAN DFPT permittivity and Born charges with their ground state (26 atoms, 24 k-points, further k-points of its own for the field's response): 29 s on 16 vCPUs (AMD EPYC).", "Together these used 3.4 vCPU-hours."]}}